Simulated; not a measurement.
{"formula": "SrTaO3", "space_group": "P4/mbm", "property": "optical response and colour of a metal", "method": {"name": "r²SCAN", "program": "dft", "known_error": "In our tests on 21 metals, its reflectance near 633 nm missed the measured one by 4 percentage points in the median, but by 19 to 28 in copper, TiN and AuAl₂, and in an earlier test by 38 in VN."}, "notes": ["The spectrum is that of independent particles, without local fields or spin–orbit coupling. The free electrons' damping isn't calculated, but taken as 0.1 eV. The transitions between bands are smeared by 0.1 eV, and their lifetimes, which would smooth peaks and dips, are left out.", "A reflectance is a flat surface's at normal incidence, and the colour is that of its mirror reflection in daylight. They and ε are means over polarisations. The film is free-standing and has that mean ε, and the sunlight is AM1.5G. The sphere is far smaller than the wavelength, and a value for a range is a mean over photon energy. The dip is the lowest clear local minimum from 390 to 750 nm, and its place is only rough.", "The lowest plasmon is taken as the first energy at which ε₁ rises through zero with an ε₂ under 2, or under 5 if that zero is sharp. The strongest peak of energy loss can lie far higher."], "values": {"unscreened_plasma_energy_of_free_electrons_eV": 4.96, "polarisation_of_plasmon_and_onset": "none, as they are those of the mean ε", "lowest_plasmon_eV": 2.28, "interband_onset_eV": null, "width_of_clear_window_above_plasmon_eV": 0.08, "reflectance_percent": {"450 nm": 5, "550 nm": 18, "633 nm": 80, "650 nm": 84}, "permittivity_at_633_nm": {"ε1": -1.7, "ε2": 0.42}, "dip_in_reflectance": {"wavelength_nm": 420, "reflectance_percent": 2}, "interband_ε2": {"0.5 eV": 0.85, "0.75 eV": 0.27, "1 eV": 0.11, "1.25 eV": 0.06, "1.5 eV": 0.04, "2 eV": 0.15, "3 eV": 0.41, "5 eV": 0.39}, "plasmonic_quality_−ε1/ε2_at_633_nm": 4.1, "colour_CIELAB": {"L*": 61, "a*": 39, "b*": 51, "C*": 64}, "sunlight_absorbed_by_an_opaque_piece_percent": 35, "daylight_through_a_10_nm_film_percent": 90, "width_of_hyperbolic_range_eV": 0.0, "absorption_of_a_small_sphere_in_water_um2_per_um3": {"400 to 700 nm": 31, "700 to 1350 nm": 37}, "mean_interband_ε2_from_800_to_2500_nm": 0.2}, "structure": {"cell": {"a": 5.68, "c": 4.047}, "sites": [["Sr", "2c", 0, 0.5, 0.5], ["Ta", "2a", 0, 0, 0], ["O", "2b", 0, 0, 0.5], ["O", "4g", 0.2252, 0.7252, 0]], "relaxed_in": "r²SCAN", "starting_structure": "a calculated one from the Alexandria database"}, "ground_state": {"method": "r²SCAN", "program": "dft", "energy_above_hull_meV_per_atom": 72, "magnetic_order": "none"}, "notes_on_the_results": {"notes": ["The free electrons' plasma energy is 4.96 eV (4.9 across c and 5.1 along c). With the transitions between bands, the lowest plasmon lies at 2.28 eV, where the mean ε₁ rises through zero and ε₂, with the free electrons' part, is 1.1. By axis, the lowest plasmons are: 2.24 eV across c and 2.65 eV along c.", "Up to 8 eV, the mean ε₂ of the transitions between bands has local peaks of 1.0 at 2.5 eV, 1.1 at 4.6 eV and 6.9 at 7.2 eV. It is already over 1 at 0.3 eV, the lowest energy that is looked at, so no onset is given. But it falls under 1 higher up. Counting only energies below 5 eV, it stays there longest from 2.56 eV, and that stretch ends at 4.47 eV. It stays under 1 from the plasmon up to 2.36 eV, which is a clear window of 0.08 eV, less than the transitions are smeared by.", "Between 0.5 and 5 eV, a small sphere of it in water absorbs with its most prominent peak at 1.76 eV, where its cross-section for each volume is 344 μm² per μm³ and ε is −3.4 + 0.48i for the polarisation that absorbs most. The sphere's plasmon needs ε₁ near −3.5 and a small ε₂.", "From 2.24 eV to 2.64 eV, ε₁ is negative for one polarisation and positive for another. But to count as hyperbolic it has to be larger in size than ε₂ in both, and no such range is 0.05 eV wide. Within that stretch it comes nearest at 2.32 eV, where ε is 0.29 + 0.96i across c and −0.32 + 1.5i along c."]}, "run_times": {"this_property": ["r²SCAN single point with independent-particle optics (10 atoms, 448 k-points, 62 empty bands): 23 min on 4 vCPUs (AMD EPYC)."]}}